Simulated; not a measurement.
{"formula": "BiTaO4", "space_group": "Pnna", "property": "the electronic and static permittivities, Born charges and optical vibrations at Γ", "method": {"name": "the dielectric response, starting from the crystal as relaxed in revPBE+D3", "program": "our DFT code", "run_in": "revPBE+D3", "as_run": ["Our DFT code calculated the response to a field and the vibrations at Γ by perturbation theory in revPBE+D3, for the relaxed crystal."], "by_quantity": ["birefringence: revPBE+D3, of the electrons alone, at long wavelengths; in size", "refractive index: revPBE+D3, of the electrons alone, at long wavelengths"], "in_general": "Perturbation theory gives the electronic permittivity and, except in most magnets, the Born charges. Where it can't take the ground state's functional, another stands in. Harmonic vibrations give the ions' part. Against measurements, r²SCAN's electronic permittivity was typically 5% off (HSE06's 2%), at worst 31% high or 66% low, and the top frequency 3%. Across 120 crystals, r²SCAN's static permittivity was typically 4% off below 20, and 21% above. Our DFT code gives the electrons' response and force constants. A repeat uses VASP. Our own scripts take slopes where runs give only forces or Berry phases, impose symmetry and sum rules, find the modes, and apply Gonze and Lee's formulas."}, "notes": ["Our DFT code calculated the response to a field and the vibrations at Γ by perturbation theory in revPBE+D3, for the relaxed crystal."], "caution": "Some of these results are doubtful; see the notes after them.", "structure": {"cell": {"a": 5.688, "b": 11.783, "c": 4.987}, "sites": [["Bi", "4c", 0.25, 0, 0.2271], ["Ta", "4d", 0.6394, 0.25, 0.25], ["O", "8e", 0.0849, 0.098, 0.9135], ["O", "8e", 0.1406, 0.6935, 0.005]], "relaxed_in": "revPBE+D3", "starting_structure": "a measured one from the Crystallography Open Database"}, "values": {"electronic_permittivity": 5.84, "static_permittivity": null, "refractive_index": 2.417, "birefringence": 0.096, "lowest_optical_vibration_at_Γ_in_cm⁻¹": 21, "highest_vibration_at_Γ_without_the_longitudinal_shift_in_cm⁻¹": 876, "highest_vibration_at_Γ_with_the_longitudinal_shift_in_cm⁻¹": 876}, "notes_on_the_results": {"notes": ["Electronic permittivity ε∞, with the ions held: 5.77 along a, 6.11 along b and 5.65 along c, with a mean of 5.84. Well below the gap and above the vibrations, the mean gives a refractive index of 2.417, and the birefringence is 0.096.", "Born charges in e, as means over directions: Bi +4.47 (principal values +3.96, +4.19 and +5.26), Ta +7.56, O1 −2.90 (principal values −4.77, −2.85 and −1.09), O2 −3.11 (principal values −5.59, −2.38 and −1.35).", "The static permittivity is too unsure to count as a result. A polar vibration, at 21 cm⁻¹, is too near zero to tell whether the crystal would distort, since for such a vibration a real frequency under 21 cm⁻¹ can't be told from an imaginary one. As calculated, the static permittivity would be 31.5 along a, 135 along b and 32.8 along c, with a mean of 66.4. The polar vibrations' mean frequency, weighted by what each adds and taken over inverse squares, is only roughly 36 cm⁻¹.", "Optical vibrations at Γ, without the longitudinal shift, run from 21 to 876 cm⁻¹, and number 69. The lowest one's kinetic energy is 63% Bi and 36% O, and the highest one's 99% O. With the field that a long polar wave brings, the polar vibrations reach 746 cm⁻¹ at most, so the highest frequency is still the 876 of one that isn't polar."], "on_the_method": {"caveats": ["The static permittivity is too unsure to count as a result. A polar vibration, at 21 cm⁻¹, is too near zero to tell whether the crystal would distort, since for such a vibration a real frequency under 21 cm⁻¹ can't be told from an imaginary one."]}}, "run_times": {"this_calculation": ["Our DFT code, revPBE+D3 DFPT Γ-point phonons, permittivity and Born charges with their ground state (24 atoms, 24 k-points, 8×8×8 k-mesh for the field's response in a reduced basis): 3.8 min on 16 vCPUs (AMD EPYC)."]}}